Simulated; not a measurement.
{"formula": "SrFeNpO5", "space_group": "C2/c", "property": "relaxed structure and formation energy", "method": {"name": "r²SCAN+U (U = 2.5 eV on Fe and 1 eV on Np)", "program": "dft", "known_error": "On 18 oxides and halides of Np and Pu in our tests, each left out of the fit of its elements' energies, it missed measured formation enthalpies by 0.04 eV per atom on average, but, partly against estimated enthalpies, it put some halides 0.05 to 0.27 too low."}, "notes": ["A learned potential took the relaxation's first steps, and DFT finished it. No distortion of lower symmetry was looked for, except any that an order of spins or orbitals brings, so the crystal may be unstable against one.", "The values with spin–orbit coupling rest on a further run, with no atom moved and the spins started along c. All the others leave it out.", "The hull is built from a list of measured and predicted phases of these elements, in the same method. Most of those were relaxed by a learned potential and then loosely by DFT, which in a few left the potential's cell as it was.", "The energies of the metals with a U, and of O₂, F₂ and Cl₂, each have a shift that is fitted to measured formation enthalpies.", "A label such as O1 counts that element's sites, in the structure's order.", "The formation energy is relative to fcc Sr (ferromagnetic in r²SCAN, unlike the real metal; the moments lower that metal by about 8 meV per Sr atom), Fe's fitted energy, Np's fitted energy and O₂'s fitted energy.", "Our list of phases has no other structure of this formula, so none was compared.", "The moments on neptunium are the spins alone, without the orbital moment, which opposes the spin and is usually as large or larger. The real moments on neptunium, and their order, may be quite different, or they may vanish.", "Neptunium has no stable isotope, so this crystal is radioactive.", "The formation energy isn't corrected for spin–orbit coupling.", "In our tests on oxides, the gap in r²SCAN with a U missed measured ones by 0.5 eV on average, and was about as often too wide as too narrow.", "With spin–orbit coupling a gap in r²SCAN+U is usually too narrow, so it needn't be nearer the real one than the gap without.", "r²SCAN+U can choose the wrong magnetic order, or give one to a crystal that really has none."], "caution": "Some of these results are doubtful; see the notes after them.", "values": {"formation_energy_eV_per_atom": -2.727, "energy_above_hull_meV_per_atom": 135, "band_gap_eV": 0.72, "gap_is_direct": false, "least_direct_gap_eV": 1.21, "density_g_per_cm3": 6.28, "volume_Å3_per_atom": 15.22, "magnetic_order": "ferromagnetic", "kind_of_order_is_decided_in_this_method": true, "net_moment_μB_per_formula_unit": 5.0, "band_gap_with_spin_orbit_eV": 0.62, "dimensions_of_bonding": 3, "is_polar": false, "nearest_neighbours_Å": {"Fe–O": 1.96, "Np–O": 2.0, "Sr–O": 2.47}, "neighbours": {"Sr": "7 O at 2.47 to 2.82 Å", "Fe": "4 O (2 at 1.96 and 2 at 2.00 Å) [FeO₄, with angles of 91, 104, 109 and 125°]", "Np": "6 O (2 at 2.00, 2 at 2.08 and 2 at 2.11 Å) [NpO₆ octahedron, angles 85 to 95°]", "O1": "2 Np at 2.11 Å (142° apart) and 1 Sr at 2.47 Å", "O2": "1 Fe at 1.96 Å, 1 Np at 2.08 Å and 2 Sr at 2.61 and 2.82 Å", "O3": "1 Fe at 2.00 Å, 1 Np at 2.00 Å and 1 Sr at 2.56 Å"}, "shortest_distances_of_other_pairs_Å": {"Sr–Fe": 3.52, "Sr–Np": 3.62, "Fe–Np": 3.66, "Np–Np": 3.99}, "lowest_mixture_of_other_formulas": [{"formula": "Sr5Np5O18", "space_group": "P-1", "share_of_atoms": 0.583, "formation_energy_eV_per_atom": -3.365, "structure_is_by_analogy": true}, {"formula": "Fe2O3", "space_group": "R-3c", "share_of_atoms": 0.26, "formation_energy_eV_per_atom": -1.703, "structure_is_from": "the Materials Project"}, {"formula": "Sr2Fe2O5", "space_group": "Ima2", "share_of_atoms": 0.094, "formation_energy_eV_per_atom": -2.415}, {"formula": "NpO2", "space_group": "Fm-3m", "share_of_atoms": 0.062, "formation_energy_eV_per_atom": -3.662, "structure_is_from": "the Materials Project"}], "energy_above_that_mixture_meV_per_atom": 135}, "structure": {"cell": {"a": 6.77, "b": 9.786, "c": 7.987, "beta": 112.99}, "sites": [["Sr", "4e", 0, 0.3239, 0.25], ["Fe", "4e", 0, 0.6835, 0.25], ["Np", "4a", 0, 0, 0], ["O", "4e", 0, 0.0712, 0.25], ["O", "8f", 0.0844, 0.1999, 0.5895], ["O", "8f", 0.1863, 0.4592, 0.9162]], "relaxed_in": "r²SCAN+U (U = 2.5 eV on Fe and 1 eV on Np)", "before_relaxation": {"source": "a calculated one from the Alexandria database", "space_group": "C2/c", "cell": {"a": 7.03, "b": 9.816, "c": 8.101, "beta": 114.68}, "sites": [["Sr", "4e", 0, 0.3224, 0.25], ["Fe", "4e", 0, 0.6873, 0.25], ["Np", "4a", 0, 0, 0], ["O", "4e", 0, 0.0673, 0.25], ["O", "8f", 0.085, 0.2015, 0.5864], ["O", "8f", 0.1936, 0.4591, 0.9096]]}}, "notes_on_the_results": {"notes": ["Through its 7 O, Sr shares edges with 2 Sr, 1 Fe and 4 Np, and corners with 4 Fe. Through its 4 O, Fe shares an edge with 1 Sr, and corners with 4 Sr and 4 Np. Through its 6 O, Np shares edges with 4 Sr, and corners with 4 Fe and 2 Np (Np–O–Np 142°).", "Occupations of the d and f shells' natural orbitals, out of 1 for each spin, with U = 2.5 eV on Fe and 1 eV on Np: Fe, majority 1.00, 0.99, 0.98 × 3 and minority 0.95, 0.13, 0.08, 0.07, 0.05; Np, majority 1.00, 0.45, 0.38, 0.29, 0.16, 0.14, 0.12 and minority 0.31, 0.24, 0.21, 0.12 × 2, 0.11, 0.00. These 5f orbitals are found without spin–orbit coupling, which would mix them, so the real states are combinations of them.", "The electrons with a U may settle in several states, and this is the lowest that a search found in this cell.", "The band gap runs from the top of the valence bands at a point near k = (0.22, 0, −0.33) in the minority spin to the bottom of the conduction bands at Γ in the other. At their nearest, the two edges' k-points lie 0.29 Å⁻¹ apart. The least direct gap within one spin lies at Γ. Here k is in the reciprocal axes of the conventional cell."]}, "run_times": {"relaxation_and_ground_state": ["The learned potential PET-OMat, first guess at the structure, which DFT may not use (16 atoms): 13 s on 4 vCPUs (Intel Xeon).", "r²SCAN+U single point, 6 runs (16 atoms): from 33 s (24 k-points, spin-polarised, light settings) to 86 s (45 k-points, spin-polarised) on 4 vCPUs (Intel Xeon), summing to 5.6 min.", "r²SCAN+U single point, 28 runs (spin-polarised): from 17 s (16 atoms, 96 k-points, light settings) to 10 min (64 atoms, 48 k-points, light settings) on 16 vCPUs, summing to 66 min.", "r²SCAN+U search for the lowest filling of the orbitals, 2 runs (16 atoms, 12 k-points, spin-polarised, light settings): 23 s to 3.7 min each on 4 vCPUs (Intel Xeon).", "r²SCAN+U relaxation, 2 runs (spin-polarised): 6.5 min (16 atoms, 84 k-points, 16 steps) and 9.6 min (32 atoms, 42 k-points, 5 steps) on 16 vCPUs (Intel Xeon).", "r²SCAN+U single point with band energies, 3 runs (16 atoms, spin-polarised): from 25 s (48 k-points, bands at 18 k-points) to 72 s (192 k-points, bands at 197 k-points) on 16 vCPUs, summing to 2.2 min.", "r²SCAN+U+SOC single point with band energies, 2 runs (16 atoms, 48 k-points): 94 s (bands at 18 k-points) and 7.9 min (with a search for the band edges over many further k-points) on 16 vCPUs.", "Together these used 26 vCPU-hours."]}}